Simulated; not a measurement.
{"subject": "Diffusion of Sn along the Σ7 (321)[-111] symmetric tilt boundary of Rh (fcc)", "series": ["Solutes and the host's own atoms diffusing along the Σ7 (321)[-111] symmetric tilt boundary of Rh (fcc), in which the moving element changes", "Diffusion of Sn along grain boundaries of Rh (fcc), in which the boundary changes", "Diffusion of Sn along the Σ7 (321)[-111] symmetric tilt boundary of metals, in which the host changes"], "method": "Plane-wave PAW r²SCAN in our DFT code, at a cutoff of 450 eV, with no spin–orbit coupling, zero-point energy, tunnelling or entropy. The periodic cell has 144 sites and one defect, 8.5 Å from its images. Its size is fixed, as are the atoms at its second boundary, 12.4 Å away. The perfect crystal's cell has 108 sites, and meshes that are about as dense. A learned potential proposed the defect's forms and the hops between them, some of several atoms at once, within about 4.5 Å of the boundary. An optimiser of ours then relaxed on r²SCAN's forces the forms that might be lowest, and the forms and saddles of the lowest routes, aiming at 0.03 eV/Å, on 5 k-points and with a Gaussian smearing of 0.25 eV. Those runs had no spin. It passed by those of the host's hops that the potential, corrected by the case's DFT results, put about 0.3 eV or more under their route's top. Hops in which atoms pass from site to site in a ring round the cell were left out. Each relaxed hop was traced from end to end, in steps that move no atom by more than about 1 Å, so a short one may have no points but its ends and its top. No frequencies were calculated. Each energy is a single point on 29 k-points, with a search for lower electronic states, extrapolated from a smearing of 0.15 eV. There the program solves a few k-points and interpolates to the rest, and the search's trials take a coarser mesh. The other methods are such single points on r²SCAN's deciding structures, on 29 k-points, scaled to their own volume of Rh: PBEsol (360 eV, lengths × 0.9943) and RPBE (360 eV, lengths × 1.0142). Lengths, charges and moments are r²SCAN's. A route is a chain of hops that carries Sn on without end, at least partly along the named direction, and its migration barrier is its highest point over that defect's lowest form. A guest and its vacancy or extra atom travel together, within about half the cell's width, so routes on which they part are left out. Each activation energy counts from the lowest state in its own cell, so where the boundary binds the mover it can have a higher one than the crystal and still carry more. An activation energy adds the cost of forming that defect from the lowest state of Sn in the same cell, with the host's atoms taken from or given to the perfect crystal.", "known_errors": "In random cases without a gap, a second search, twice as hard and on another potential, changed the easiest direction's value by 0.03 eV on average (2% of the mean value), and by over 0.1 eV in 4 of 32, and the other direction's by 0.02 eV on average (1% of the mean value), and by over 0.1 eV in 3 of 32. In tests, mostly of metals' grain boundaries, a new search in a cell of about twice the area changed the easiest direction's value by 0.15 eV on average (8% of the mean value), and by over 0.1 eV in 7 of 12, and the other direction's by 0.13 eV on average (6% of the mean value), and by over 0.1 eV in 3 of 11. One ordered boundary or interface at 0 K isn't a real one, which is more disordered and has many routes.", "lab_check": "This sort missed its lab check, of activation energies in metals. Differences between guests in one metal were off by 0.41 eV, or 148% of their measured size. Differences between metals' self-diffusion were off by 0.50 eV, or 54% of their measured size. Most guests' measurements are of the triple product, which includes segregation, and were compared with the route's top over the guest in the perfect crystal. The median of three of our higher-energy boundaries stood for a polycrystal. Each was taken in its easiest direction, though a real polycrystal needs the harder ones too.", "clean_boundary": {"method": "r²SCAN", "crystal": "fcc", "sigma": 7, "disorientation_deg": 38.21, "energy_J_m2": 1.349, "excess_volume_A": 0.25, "work_of_separation_J_m2": 4.01, "roomiest_hole_radius_A": 2.13, "roomiest_hole_radius_in_the_bulk_A": 1.9, "repeat_in_coincidence_cells": 1, "found_by": "A search of 1,778 trials on interatomic potentials, ranked by the learned PET-MAD, varied the grains' slide, the boundary's number of atoms and its repeat, at the crystal's composition. r²SCAN relaxed the lowest candidates, and this is the lowest of those that ended soundly, or the simplest that ties with it."}, "in_the_perfect_crystal": [{"defect": "Sn on a site", "searched": {"PET-MAD": {"starts": 5, "forms": 1}, "r²SCAN": {"forms": 1}}, "forms": [{"form": "A", "Sn": {"neighbours_A": {"Rh": [2.73, 2.73, 2.73, 2.73, 2.73, 2.73, 2.73, 2.73, 2.73, 2.73, 2.73, 2.73]}, "next_atom_beyond_those_A": 3.8, "Voronoi_volume_A3": 14.4, "from_the_nearest_Rh_site_A": 0.0, "Bader_charge_e": 0.91}, "over_the_lowest_form_eV": {"r²SCAN": 0.0}}], "lowest_form_over_the_lowest_state_of_Sn_here_eV": {"r²SCAN": 0.0, "PBEsol": 0.0, "RPBE": 0.0}}, {"defect": "Sn in place of Rh, with one Rh vacancy", "searched": {"PET-MAD": {"starts": 20, "forms": 4, "paths": 9}, "r²SCAN": {"forms": 2, "paths": 2, "further_tops_looked_at": 1}}, "forms": [{"form": "A", "Sn": {"neighbours_A": {"Rh": [2.67, 2.67, 2.67, 2.67, 2.73, 2.73, 2.79, 2.79, 2.79, 2.79, 2.84]}, "next_atom_beyond_those_A": 3.66, "Voronoi_volume_A3": 15.8, "from_the_nearest_Rh_site_A": 0.15, "Bader_charge_e": 0.87}, "emptiest_Rh_site_before_it_was_emptied": {"neighbours_A": {"Rh": [2.69, 2.69, 2.69, 2.69, 2.69, 2.69, 2.69, 2.69, 2.69, 2.69, 2.69, 2.69]}, "next_atom_beyond_those_A": 3.8, "Voronoi_volume_A3": 13.7}, "nearest_atom_to_that_site_now_A": 2.54, "Sn_to_that_A": 2.54, "over_the_lowest_form_eV": {"r²SCAN": 0.0}}, {"form": "B", "Sn": {"neighbours_A": {"Rh": [2.72, 2.72, 2.72, 2.73, 2.73, 2.73, 2.74, 2.74, 2.74, 2.74, 2.75, 2.75]}, "next_atom_beyond_those_A": 3.79, "Voronoi_volume_A3": 14.5, "from_the_nearest_Rh_site_A": 0.01, "Bader_charge_e": 0.89}, "emptiest_Rh_site_before_it_was_emptied": {"neighbours_A": {"Rh": [2.69, 2.69, 2.69, 2.69, 2.69, 2.69, 2.69, 2.69, 2.69, 2.69, 2.69, 2.69]}, "next_atom_beyond_those_A": 3.8, "Voronoi_volume_A3": 13.7}, "nearest_atom_to_that_site_now_A": 2.61, "Sn_to_that_A": 4.64, "over_the_lowest_form_eV": {"r²SCAN": 0.31}}], "lowest_form_over_the_lowest_state_of_Sn_here_eV": {"r²SCAN": 1.5, "PBEsol": 1.69, "RPBE": 1.39}, "main_hops": [{"hop": 1, "between_forms": ["A", "A"], "atoms_that_move_A": [["Sn", 2.4]], "Sn_at_the_top": {"neighbours_A": {"Rh": [2.49, 2.49, 2.49, 2.49]}, "next_atom_beyond_those_A": 2.97, "Voronoi_volume_A3": 17.8, "Bader_charge_e": 0.93}, "top_over_its_two_ends_eV": {"r²SCAN": [0.87, 0.87]}, "top_over_the_lowest_form_eV": {"r²SCAN": 0.87}}, {"hop": 2, "between_forms": ["A", "B"], "atoms_that_move_A": [["Rh", 2.58]], "Rh_at_the_top": {"neighbours_A": {"Rh": [2.45, 2.46, 2.47, 2.48, 2.87, 2.9, 2.93, 2.94]}, "next_atom_beyond_those_A": 3.42, "Voronoi_volume_A3": 17.2, "Bader_charge_e": 0.07}, "top_over_its_two_ends_eV": {"r²SCAN": [1.92, 1.62]}, "top_over_the_lowest_form_eV": {"r²SCAN": 1.92}}], "lowest_route_in_any_direction": {"hops_in_a_repeat": 7, "repeat_A": 2.69, "highest_hop": 2, "migration_barrier_eV": {"r²SCAN": 1.92, "PBEsol": 2.06, "RPBE": 1.77}}}, {"defect": "Sn as an interstitial, or on a site beside an interstitial Rh atom", "not_calculated": "The learned potential put this defect's forms, and any routes that it found, over 1 eV above another's."}], "at_the_boundary": [{"defect": "Sn on a site", "searched": {"PET-MAD": {"starts": 25, "forms": 9}, "r²SCAN": {"forms": 4}}, "forms": [{"form": "A", "Sn": {"height_A": 0.76, "neighbours_A": {"Rh": [2.55, 2.59, 2.63, 2.68, 2.72, 2.74, 2.8, 2.88, 2.99, 3.02, 3.1]}, "next_atom_beyond_those_A": 3.45, "Voronoi_volume_A3": 16.0, "from_the_nearest_Rh_site_A": 0.13, "Bader_charge_e": 0.89}, "over_the_lowest_form_eV": {"r²SCAN": 0.0}}, {"form": "B", "Sn": {"height_A": 1.81, "neighbours_A": {"Rh": [2.66, 2.68, 2.69, 2.73, 2.74, 2.75, 2.77, 2.77, 2.8, 2.81, 2.93, 3.12]}, "next_atom_beyond_those_A": 3.55, "Voronoi_volume_A3": 15.4, "from_the_nearest_Rh_site_A": 0.1, "Bader_charge_e": 0.89}, "over_the_lowest_form_eV": {"r²SCAN": 0.04}}, {"form": "C", "Sn": {"height_A": 0.47, "neighbours_A": {"Rh": [2.55, 2.6, 2.61, 2.64, 2.64, 2.67, 2.68, 2.69, 2.77]}, "next_atom_beyond_those_A": 3.4, "Voronoi_volume_A3": 15.1, "from_the_nearest_Rh_site_A": 0.09, "Bader_charge_e": 0.83}, "over_the_lowest_form_eV": {"r²SCAN": 0.1}}], "lowest_form_over_the_lowest_state_of_Sn_here_eV": {"r²SCAN": 0.0, "PBEsol": 0.0, "RPBE": 0.0}}, {"defect": "Sn in place of Rh, with one Rh vacancy", "searched": {"PET-MAD": {"starts": 292, "forms": 259, "paths": 288}, "r²SCAN": {"forms": 19, "paths": 14, "further_tops_looked_at": 10}}, "forms": [{"form": "A", "Sn": {"height_A": 0.23, "neighbours_A": {"Rh": [2.71, 2.72, 2.74, 2.78, 2.79, 2.79, 2.8, 2.81, 2.94, 3.25, 3.3, 3.38]}, "next_atom_beyond_those_A": 3.84, "Voronoi_volume_A3": 17.8, "from_the_nearest_Rh_site_A": 0.85, "Bader_charge_e": 0.82}, "emptiest_Rh_site_before_it_was_emptied": {"height_A": 0.52, "neighbours_A": {"Rh": [2.48, 2.52, 2.55, 2.58, 2.59, 2.6, 2.61, 2.64, 2.66]}, "next_atom_beyond_those_A": 3.45, "Voronoi_volume_A3": 14.0}, "nearest_atom_to_that_site_now_A": 1.7, "Sn_to_that_A": 1.7, "over_the_lowest_form_eV": {"r²SCAN": 0.0}}, {"form": "B", "Sn": {"height_A": 0.64, "neighbours_A": {"Rh": [2.52, 2.56, 2.7, 2.74, 2.79, 2.84, 2.93, 2.93, 2.94, 3.18]}, "next_atom_beyond_those_A": 3.32, "Voronoi_volume_A3": 17.3, "from_the_nearest_Rh_site_A": 0.58, "Bader_charge_e": 0.83}, "emptiest_Rh_site_before_it_was_emptied": {"height_A": 0.52, "neighbours_A": {"Rh": [2.48, 2.52, 2.55, 2.58, 2.59, 2.6, 2.61, 2.64, 2.66]}, "next_atom_beyond_those_A": 3.45, "Voronoi_volume_A3": 14.0}, "nearest_atom_to_that_site_now_A": 2.06, "Sn_to_that_A": 2.06, "over_the_lowest_form_eV": {"r²SCAN": 0.25}}, {"form": "C", "Sn": {"height_A": 0.48, "neighbours_A": {"Rh": [2.57, 2.6, 2.62, 2.62, 2.64, 2.67, 2.68, 2.68, 2.82]}, "next_atom_beyond_those_A": 3.49, "Voronoi_volume_A3": 15.1, "from_the_nearest_Rh_site_A": 0.2, "Bader_charge_e": 0.81}, "emptiest_Rh_site_before_it_was_emptied": {"height_A": 0.52, "neighbours_A": {"Rh": [2.48, 2.52, 2.55, 2.58, 2.59, 2.6, 2.61, 2.64, 2.66]}, "next_atom_beyond_those_A": 3.45, "Voronoi_volume_A3": 14.0}, "nearest_atom_to_that_site_now_A": 1.82, "Sn_to_that_A": 3.27, "over_the_lowest_form_eV": {"r²SCAN": 0.6}}, {"form": "D", "Sn": {"height_A": 0.7, "neighbours_A": {"Rh": [2.58, 2.64, 2.69, 2.69, 2.7, 2.73, 2.78, 2.93, 2.99, 3.0, 3.13]}, "next_atom_beyond_those_A": 3.29, "Voronoi_volume_A3": 16.2, "from_the_nearest_Rh_site_A": 0.17, "Bader_charge_e": 0.89}, "emptiest_Rh_site_before_it_was_emptied": {"height_A": 0.52, "neighbours_A": {"Rh": [2.48, 2.52, 2.55, 2.58, 2.59, 2.6, 2.61, 2.64, 2.66]}, "next_atom_beyond_those_A": 3.45, "Voronoi_volume_A3": 14.0}, "nearest_atom_to_that_site_now_A": 2.01, "Sn_to_that_A": 4.1, "over_the_lowest_form_eV": {"r²SCAN": 0.68}}, {"form": "E", "Sn": {"height_A": 0.48, "neighbours_A": {"Rh": [2.57, 2.59, 2.62, 2.63, 2.65, 2.65, 2.68, 2.7, 2.86, 3.16]}, "next_atom_beyond_those_A": 3.5, "Voronoi_volume_A3": 15.1, "from_the_nearest_Rh_site_A": 0.21, "Bader_charge_e": 0.84}, "emptiest_Rh_site_before_it_was_emptied": {"height_A": 0.52, "neighbours_A": {"Rh": [2.48, 2.52, 2.55, 2.58, 2.59, 2.6, 2.61, 2.64, 2.66]}, "next_atom_beyond_those_A": 3.45, "Voronoi_volume_A3": 14.0}, "nearest_atom_to_that_site_now_A": 2.08, "Sn_to_that_A": 4.54, "over_the_lowest_form_eV": {"r²SCAN": 0.74}}, {"form": "F", "Sn": {"height_A": 0.53, "neighbours_A": {"Rh": [2.54, 2.57, 2.61, 2.61, 2.71, 2.74, 2.81, 2.89, 3.13]}, "next_atom_beyond_those_A": 3.37, "Voronoi_volume_A3": 17.2, "from_the_nearest_Rh_site_A": 0.58, "Bader_charge_e": 0.83}, "emptiest_Rh_site_before_it_was_emptied": {"height_A": 1.38, "neighbours_A": {"Rh": [2.55, 2.61, 2.63, 2.66, 2.68, 2.68, 2.72, 2.72, 2.73, 2.74, 2.91]}, "next_atom_beyond_those_A": 3.59, "Voronoi_volume_A3": 14.5}, "nearest_atom_to_that_site_now_A": 2.06, "Sn_to_that_A": 2.06, "over_the_lowest_form_eV": {"r²SCAN": 0.75}}], "lowest_form_over_the_lowest_state_of_Sn_here_eV": {"r²SCAN": 0.4, "PBEsol": 0.43, "RPBE": 0.35}, "main_hops": [{"hop": 1, "between_forms": ["one that isn't listed", "E"], "atoms_that_move_A": [["Rh", 2.43], ["Rh", 2.23], ["Rh", 0.89]], "Rh_at_the_top": {"height_A": 0.52, "neighbours_A": {"Rh": [2.52, 2.52, 2.53, 2.58, 2.6, 2.65, 2.67, 2.8, 2.8]}, "next_atom_beyond_those_A": 3.43, "Voronoi_volume_A3": 15.3, "Bader_charge_e": -0.01}, "top_over_the_lowest_form_eV": {"r²SCAN": 1.13}}, {"hop": 2, "between_forms": ["B", "E"], "atoms_that_move_A": [["Rh", 2.02], ["Sn", 1.91]], "Sn_at_the_top": {"height_A": 0.48, "neighbours_A": {"Rh": [2.53, 2.57, 2.58, 2.6, 2.79, 2.8, 2.83, 2.92, 3.02, 3.07]}, "next_atom_beyond_those_A": 3.33, "Voronoi_volume_A3": 16.1, "Bader_charge_e": 0.84}, "top_over_its_two_ends_eV": {"r²SCAN": [0.9, 0.41]}, "top_over_the_lowest_form_eV": {"r²SCAN": 1.15}}, {"hop": 3, "between_forms": ["D", "B"], "atoms_that_move_A": [["Rh", 2.27], ["Rh", 2.12]], "Rh_at_the_top": {"height_A": 0.49, "neighbours_A": {"Rh": [2.37, 2.51, 2.51, 2.76, 2.91]}, "next_atom_beyond_those_A": 3.05, "Voronoi_volume_A3": 17.5, "Bader_charge_e": 0.0}, "top_over_its_two_ends_eV": {"r²SCAN": [0.52, 0.95]}, "top_over_the_lowest_form_eV": {"r²SCAN": 1.2}}, {"hop": 4, "between_forms": ["one that isn't listed", "one that isn't listed"], "atoms_that_move_A": [["Rh", 2.23]], "Rh_at_the_top": {"height_A": 0.9, "neighbours_A": {"Rh": [2.5, 2.51, 2.54, 2.64, 2.8, 2.85, 2.94], "Sn": [2.66]}, "next_atom_beyond_those_A": 3.15, "Voronoi_volume_A3": 16.1, "Bader_charge_e": -0.09}, "top_over_the_lowest_form_eV": {"r²SCAN": 1.32}}, {"hop": 5, "between_forms": ["one that isn't listed", "one that isn't listed"], "atoms_that_move_A": [["Rh", 2.29]], "Rh_at_the_top": {"height_A": 0.52, "neighbours_A": {"Rh": [2.36, 2.54, 2.68], "Sn": [2.55]}, "next_atom_beyond_those_A": 2.98, "Voronoi_volume_A3": 17.4, "Bader_charge_e": -0.11}, "top_over_the_lowest_form_eV": {"r²SCAN": 1.33}}, {"hop": 6, "between_forms": ["one that isn't listed", "one that isn't listed"], "atoms_that_move_A": [["Rh", 2.25], ["Rh", 0.81]], "Rh_at_the_top": {"height_A": 0.49, "neighbours_A": {"Rh": [2.37, 2.49, 2.52, 2.72, 2.82, 2.9]}, "next_atom_beyond_those_A": 3.05, "Voronoi_volume_A3": 17.2, "Bader_charge_e": 0.04}, "top_over_the_lowest_form_eV": {"r²SCAN": 1.34}}, {"hop": 7, "between_forms": ["C", "F"], "atoms_that_move_A": [["Rh", 2.28]], "Rh_at_the_top": {"height_A": 0.35, "neighbours_A": {"Rh": [2.38, 2.48, 2.6, 2.73, 2.84], "Sn": [2.77]}, "next_atom_beyond_those_A": 3.18, "Voronoi_volume_A3": 17.6, "Bader_charge_e": -0.04}, "top_over_its_two_ends_eV": {"r²SCAN": [0.78, 0.63]}, "top_over_the_lowest_form_eV": {"r²SCAN": 1.38}}], "lowest_route_along_[-111]": {"hops_in_a_repeat": 10, "repeat_A": {"[-111]": 6.58, "[1-45]": 0.0}, "highest_hop": 3, "migration_barrier_eV": {"r²SCAN": 1.2, "PBEsol": 1.22, "RPBE": 1.06}}, "lowest_route_along_[1-45]": {"hops_in_a_repeat": 17, "repeat_A": {"[-111]": 4.39, "[1-45]": 4.1}, "highest_hop": 7, "migration_barrier_eV": {"r²SCAN": 1.38, "PBEsol": 1.48, "RPBE": 1.27}}}, {"defect": "Sn as an interstitial, or on a site beside an interstitial Rh atom", "not_calculated": "The learned potential put this defect's forms, and any routes that it found, over 1 eV above another's."}], "result": {"in the perfect crystal": {"carried_in_r²SCAN_by": "Sn in place of Rh, with one Rh vacancy", "activation_energy_eV": {"r²SCAN": 3.42, "PBEsol": 3.75, "RPBE": 3.16}}, "along [-111]": {"carried_in_r²SCAN_by": "Sn in place of Rh, with one Rh vacancy", "activation_energy_eV": {"r²SCAN": 1.6, "PBEsol": 1.65, "RPBE": 1.41}}, "along [1-45]": {"carried_in_r²SCAN_by": "Sn in place of Rh, with one Rh vacancy", "activation_energy_eV": {"r²SCAN": 1.79, "PBEsol": 1.91, "RPBE": 1.62}}, "segregation_energy_eV_negative_if_bound": {"r²SCAN": -0.28, "PBEsol": -0.35, "RPBE": -0.3}, "easiest_top_over_the_lowest_state_in_the_perfect_crystal_eV": {"r²SCAN": 1.32, "PBEsol": 1.3, "RPBE": 1.12}, "easiest_direction_less_the_perfect_crystal_eV": {"r²SCAN": -1.82, "PBEsol": -2.1, "RPBE": -1.75}, "agreement": "The methods agree on the sign. In r²SCAN, PBEsol and RPBE the activation energy is lower along the boundary. They span 0.35 eV, or 17% of the largest.", "with_the_segregation_energy_counted": {"about": "That difference plus the segregation energy is the change in the activation energy of the flux of Sn, while it's dilute and in equilibrium with the perfect crystal. A strongly bound one soon fills its sites, and then gains less.", "easiest_direction_less_the_perfect_crystal_eV": {"r²SCAN": -2.1, "PBEsol": -2.45, "RPBE": -2.05}, "agreement": "The methods agree on the sign. In r²SCAN, PBEsol and RPBE that flux has a lower activation energy along the boundary. They span 0.40 eV, or 16% of the largest."}, "second_code": "On the same structures and the relaxations' k-points, r²SCAN gives the easiest route a migration barrier of 1.19 eV in our DFT code and 1.19 eV in VASP, 0% apart.", "log10_rates": {"about": "The common logarithm of (kT/h) exp(−E/kT), per second, with that activation energy as E. The prefactor is assumed, and entropies and correlation are left out, so it may be off by a few powers of ten.", "at_100_C": {"easiest direction": {"r²SCAN": -8.7, "PBEsol": -9.4, "RPBE": -6.2, "spread": 3.2}, "perfect crystal": {"r²SCAN": -33.3, "PBEsol": -37.8, "RPBE": -29.8, "spread": 8.0}}, "at_400_C": {"easiest direction": {"r²SCAN": 1.2, "PBEsol": 0.8, "RPBE": 2.6, "spread": 1.8}, "perfect crystal": {"r²SCAN": -12.5, "PBEsol": -14.9, "RPBE": -10.5, "spread": 4.4}}}}, "structures": {"of": "Sn in place of Rh, with one Rh vacancy, at the boundary, relaxed in r²SCAN", "cell_A": [[8.7772, -4.1051, 0.0], [2.1943, 8.2103, 0.0], [0.0, 0.0, 24.8754]], "boundary_at_z_A": 12.44, "symbols": "Rh Rh Rh Rh Rh Rh Rh Rh Rh Rh Rh Rh Rh Rh Rh Rh Rh Rh Rh Rh Rh Rh Rh Rh Rh Rh Rh Rh Rh Rh Rh Rh Rh Rh Rh Rh Rh Rh Rh Rh Rh Rh Rh Rh Rh Rh Rh Rh Rh Rh Rh Rh Rh Rh Rh Rh Rh Rh Rh Rh Rh Rh Rh Rh Rh Rh Rh Rh Rh Rh Rh Rh Rh Rh Rh Rh Rh Rh Rh Rh Rh Rh Rh Rh Rh Rh Rh Rh Rh Rh Rh Rh Rh Rh Rh Rh Rh Rh Rh Rh Rh Rh Rh Rh Rh Rh Rh Rh Rh Rh Rh Rh Rh Rh Rh Rh Rh Rh Rh Rh Rh Rh Rh Rh Rh Rh Rh Rh Rh Rh Rh Rh Rh Rh Rh Rh Rh Rh Rh Rh Rh Rh Sn", "lowest_form_A": [[2.66, 3.67, 0.52], [0.66, 5.29, 0.85], [0.54, 2.43, 1.38], [-1.68, 3.95, 1.9], [1.61, 3.95, 22.97], [1.64, 6.53, 23.5], [-0.44, 1.18, 24.03], [-0.63, 3.67, 24.35], [9.25, 3.67, 0.52], [7.24, 5.29, 0.85], [7.12, 2.43, 1.38], [4.9, 3.95, 1.9], [8.19, 3.95, 22.97], [8.22, 6.53, 23.5], [6.14, 1.18, 24.03], [5.96, 3.67, 24.35], [7.05, 7.78, 0.52], [5.04, 9.39, 0.85], [4.93, 6.53, 1.38], [2.71, 8.06, 1.9], [6.0, 8.06, 22.97], [6.02, 10.64, 23.5], [3.95, 5.29, 24.03], [3.76, 7.78, 24.35], [2.74, 5.44, 2.43], [2.72, 2.77, 2.95], [0.53, 4.24, 3.41], [0.54, 1.61, 3.94], [-1.66, 3.08, 4.44], [2.73, 4.54, 4.96], [0.53, 5.99, 5.47], [0.52, 3.36, 5.95], [0.53, 0.74, 6.49], [2.71, 6.3, 6.99], [2.71, 3.67, 7.48], [0.52, 5.12, 8.0], [0.51, 2.49, 8.5], [-1.7, 3.95, 9.03], [2.72, 5.41, 9.55], [2.71, 2.8, 10.02], [0.51, 4.24, 10.51], [0.5, 1.61, 10.99], [2.61, 6.91, 11.66], [-0.38, 4.5, 12.97], [1.72, 5.79, 13.78], [3.91, 4.27, 14.31], [-0.51, 2.78, 14.86], [-0.5, 5.43, 15.38], [1.7, 3.97, 15.82], [1.67, 6.6, 16.36], [3.86, 5.14, 16.87], [-0.52, 3.67, 17.4], [1.66, 2.22, 17.9], [1.67, 4.85, 18.38], [1.66, 7.47, 18.92], [-0.53, 1.9, 19.4], [-0.53, 4.54, 19.9], [1.66, 3.08, 20.43], [1.65, 5.72, 20.93], [3.84, 4.25, 21.46], [-0.55, 2.78, 21.93], [-0.54, 5.44, 22.45], [9.32, 5.43, 2.43], [9.31, 2.77, 2.95], [7.11, 4.24, 3.42], [7.12, 1.61, 3.94], [4.92, 3.08, 4.45], [9.31, 4.54, 4.97], [7.11, 6.0, 5.48], [7.1, 3.36, 5.97], [7.11, 0.74, 6.49], [9.29, 6.31, 6.97], [9.3, 3.66, 7.48], [7.1, 5.12, 8.01], [7.1, 2.48, 8.53], [4.9, 3.96, 9.05], [9.3, 5.42, 9.49], [9.32, 2.75, 10.04], [7.14, 4.24, 10.54], [7.11, 1.67, 11.1], [9.18, 7.03, 11.6], [9.38, 4.53, 11.92], [6.16, 4.54, 12.95], [8.14, 2.89, 13.29], [8.25, 5.79, 13.82], [10.48, 4.28, 14.32], [6.06, 2.78, 14.86], [6.08, 5.45, 15.38], [8.26, 3.97, 15.84], [8.26, 6.6, 16.37], [10.45, 5.14, 16.87], [6.05, 3.68, 17.4], [8.24, 2.21, 17.9], [8.25, 4.85, 18.39], [8.24, 7.48, 18.92], [6.05, 1.9, 19.4], [6.05, 4.54, 19.91], [8.24, 3.08, 20.43], [8.24, 5.72, 20.94], [10.42, 4.24, 21.46], [6.03, 2.78, 21.93], [6.04, 5.44, 22.45], [7.13, 9.54, 2.43], [7.11, 6.88, 2.95], [4.92, 8.35, 3.42], [4.93, 5.72, 3.94], [2.73, 7.18, 4.46], [7.12, 8.64, 4.98], [4.92, 10.1, 5.47], [4.91, 7.47, 5.98], [4.92, 4.84, 6.5], [7.1, 10.42, 6.99], [7.1, 7.77, 7.5], [4.9, 9.23, 8.01], [4.9, 6.58, 8.54], [2.72, 8.05, 9.03], [7.1, 9.56, 9.52], [7.07, 6.86, 10.05], [4.93, 8.35, 10.55], [4.87, 5.73, 11.09], [6.94, 11.19, 11.62], [7.18, 8.66, 11.92], [3.9, 8.7, 12.94], [5.92, 7.02, 13.27], [6.07, 9.85, 13.86], [8.31, 8.37, 14.31], [3.85, 6.9, 14.84], [3.86, 9.57, 15.35], [6.07, 8.07, 15.84], [6.06, 10.71, 16.36], [8.25, 9.24, 16.87], [3.86, 7.78, 17.38], [6.06, 6.32, 17.9], [6.06, 8.96, 18.38], [6.04, 11.58, 18.92], [3.86, 6.01, 19.39], [3.86, 8.65, 19.9], [6.05, 7.19, 20.43], [6.04, 9.83, 20.93], [8.22, 8.35, 21.47], [3.84, 6.88, 21.92], [3.85, 9.54, 22.45], [2.02, 3.25, 12.67]], "top_of_the_easiest_route_A": [[2.66, 3.67, 0.52], [0.66, 5.29, 0.85], [0.54, 2.43, 1.38], [-1.68, 3.95, 1.9], [1.61, 3.95, 22.97], [1.64, 6.53, 23.5], [-0.44, 1.18, 24.03], [-0.63, 3.67, 24.35], [9.25, 3.67, 0.52], [7.24, 5.29, 0.85], [7.12, 2.43, 1.38], [4.9, 3.95, 1.9], [8.19, 3.95, 22.97], [8.22, 6.53, 23.5], [6.14, 1.18, 24.03], [5.96, 3.67, 24.35], [7.05, 7.78, 0.52], [5.04, 9.39, 0.85], [4.93, 6.53, 1.38], [2.71, 8.06, 1.9], [6.0, 8.06, 22.97], [6.02, 10.64, 23.5], [3.95, 5.29, 24.03], [3.76, 7.78, 24.35], [2.76, 5.45, 2.42], [2.75, 2.79, 2.95], [0.55, 4.26, 3.41], [0.56, 1.63, 3.94], [-1.62, 3.1, 4.44], [2.77, 4.57, 4.97], [0.58, 6.03, 5.47], [0.57, 3.4, 5.95], [0.58, 0.78, 6.48], [2.79, 6.36, 6.98], [2.78, 3.71, 7.48], [0.58, 5.18, 7.99], [0.59, 2.54, 8.5], [-1.58, 4.0, 9.02], [2.79, 5.5, 9.51], [2.79, 2.83, 10.0], [0.62, 4.31, 10.54], [0.64, 1.76, 11.04], [2.89, 4.55, 11.91], [1.54, 2.94, 13.32], [1.54, 5.61, 13.86], [3.81, 4.2, 14.33], [-0.6, 2.73, 14.83], [-0.61, 5.38, 15.31], [1.6, 3.9, 15.88], [1.6, 6.55, 16.35], [3.78, 5.09, 16.88], [-0.59, 3.64, 17.39], [1.62, 2.17, 17.9], [1.61, 4.82, 18.39], [1.61, 7.44, 18.91], [-0.57, 1.87, 19.4], [-0.57, 4.51, 19.91], [1.63, 3.06, 20.43], [1.62, 5.7, 20.94], [3.81, 4.23, 21.46], [-0.57, 2.76, 21.93], [-0.55, 5.43, 22.45], [9.34, 5.45, 2.42], [9.33, 2.78, 2.94], [7.13, 4.26, 3.4], [7.14, 1.63, 3.94], [4.96, 3.1, 4.45], [9.35, 4.57, 4.95], [7.16, 6.03, 5.47], [7.15, 3.4, 5.94], [7.16, 0.77, 6.48], [9.35, 6.36, 6.96], [9.36, 3.71, 7.45], [7.18, 5.17, 8.0], [7.13, 2.54, 8.47], [5.0, 4.01, 9.08], [9.39, 5.48, 9.44], [9.28, 2.85, 9.92], [7.23, 4.34, 10.6], [7.18, 1.74, 10.99], [10.32, 8.45, 12.81], [9.28, 5.6, 11.94], [6.05, 4.54, 12.94], [8.19, 3.01, 13.11], [8.12, 5.67, 14.0], [10.38, 4.23, 14.27], [6.02, 2.73, 14.82], [5.95, 5.38, 15.4], [8.19, 3.9, 15.85], [8.18, 6.56, 16.42], [10.39, 5.08, 16.87], [5.99, 3.63, 17.4], [8.19, 2.17, 17.88], [8.2, 4.8, 18.39], [8.2, 7.44, 18.93], [6.01, 1.87, 19.41], [6.01, 4.51, 19.91], [8.21, 3.05, 20.42], [8.21, 5.7, 20.94], [10.4, 4.23, 21.46], [6.01, 2.76, 21.93], [6.03, 5.43, 22.45], [7.14, 9.55, 2.42], [7.13, 6.89, 2.95], [4.94, 8.37, 3.41], [4.95, 5.74, 3.94], [2.77, 7.21, 4.44], [7.15, 8.67, 4.96], [4.96, 10.14, 5.48], [4.96, 7.5, 5.96], [4.97, 4.88, 6.5], [7.15, 10.46, 6.97], [7.16, 7.8, 7.48], [4.98, 9.26, 8.01], [4.99, 6.64, 8.53], [2.81, 8.12, 9.06], [7.2, 9.56, 9.49], [7.24, 6.88, 10.04], [5.07, 8.42, 10.57], [4.96, 5.87, 11.07], [7.02, 11.03, 11.64], [7.48, 8.53, 11.93], [3.94, 8.63, 12.92], [5.95, 7.04, 13.31], [6.07, 9.81, 13.78], [8.2, 8.29, 14.38], [3.77, 6.83, 14.83], [3.8, 9.49, 15.36], [5.98, 8.02, 15.86], [6.01, 10.66, 16.34], [8.19, 9.2, 16.88], [3.79, 7.74, 17.39], [5.99, 6.28, 17.91], [6.01, 8.92, 18.39], [6.0, 11.54, 18.91], [3.82, 5.97, 19.41], [3.82, 8.62, 19.9], [6.01, 7.17, 20.44], [6.02, 9.81, 20.94], [8.2, 8.34, 21.47], [3.82, 6.87, 21.93], [3.84, 9.53, 22.45], [2.2, 7.17, 11.78]]}, "run_times": ["search for forms and paths on the learned potential PET-MAD, 14 runs (107 to 144 atoms): 2 to 3,283 s each on 8 vCPUs (AMD EPYC, Intel Xeon).", "search for forms and paths on the learned potential PET-MAD, 2 runs (143 to 145 atoms): 1,283 to 5,390 s each on 16 vCPUs (AMD EPYC, Intel Xeon).", "force constants on the learned potential PET-MAD, from which DFT's optimiser starts, 9 runs (143 to 144 atoms): 86 to 273 s each on 8 vCPUs (AMD EPYC, Intel Xeon).", "r²SCAN relaxations of forms, paths and saddles in our DFT code, 11 runs (143 to 144 atoms): 25 to 136 s each on one H100.", "r²SCAN single point, with a search for lower electronic states, in our DFT code, 21 runs (107 to 144 atoms): 33 to 71 s each on one H100.", "PBEsol stresses of the perfect crystal, for its lattice, in our DFT code (1 atoms): 6 s on 16 vCPUs (AMD EPYC).", "PBEsol single point, with a search for lower electronic states, in our DFT code, 7 runs (143 to 144 atoms): 23 to 33 s each on one H100.", "RPBE stresses of the perfect crystal, for its lattice, in our DFT code (1 atoms): 5 s on 16 vCPUs (AMD EPYC).", "RPBE single point, with a search for lower electronic states, in our DFT code, 7 runs (143 to 144 atoms): 25 to 32 s each on one H100.", "r²SCAN relaxations of forms, paths and saddles in our DFT code, 6 runs (107 to 143 atoms): 267 to 12,957 s each on 8 vCPUs (AMD EPYC 9755, Intel Xeon 6975P-C).", "r²SCAN single point, with a search for lower electronic states, in our DFT code, 2 runs (108 to 144 atoms): 39 to 45 s each on one H200.", "PBEsol single point, with a search for lower electronic states, in our DFT code (144 atoms): 28 s on one H200.", "RPBE single point, with a search for lower electronic states, in our DFT code (144 atoms): 24 s on one H200.", "PBEsol single point, with a search for lower electronic states, in our DFT code, 4 runs (107 to 108 atoms): 139 to 427 s each on 8 vCPUs (AMD EPYC, AMD EPYC 9755, Intel Xeon 6975P-C).", "RPBE single point, with a search for lower electronic states, in our DFT code, 4 runs (107 to 108 atoms): 259 to 444 s each on 8 vCPUs (AMD EPYC, AMD EPYC 9755)."]}